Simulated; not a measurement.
{"formula": "Cu2HgSnSeS3", "space_group": "Cm", "property": "point defect", "of": {"defect": "N on Se's site"}, "method": {"name": "HSE06 supercell at one k-point, with the atoms held where r²SCAN left them after a search in PBEsol, and corrected for its size", "program": "VASP 6.6.1, with our DFT code for the band gap and the permittivities, our DFT code for the step to the valence-band top, and pydefect 0.10.1 for the correction", "known_error": "Only two deep acceptors' levels were checked, which were 0.06 and 0.13 eV deeper than measured; those tests had no host whose gap r²SCAN closes. Any check of this hybrid's levels against measurement, here or in the notes, used r²SCAN's step from the supercell's highest filled level to the valence-band top. None was repeated with the hybrid's own step, which is used here. That step is calculated in our DFT code, and is taken to be the same in VASP."}, "notes": ["Charges from +1 to −1 were calculated, in a supercell of 48 atoms whose images lie 10.5 Å apart. There, at one mean-value k-point, away from Γ, VASP relaxed eight defect structures with PBEsol, and then, with r²SCAN, the best at each charge that the defect held. A relaxation stops, often at its first step in the second functional, once it is predicted to gain under 4 meV more in the first or 8 meV in the second, and that gain is counted. One that runs out of steps may have up to 50 meV left. The size correction (after Kumagai and Oba) uses a static permittivity of 14.2 to 17.0 by axis, from our DFT code's perturbation theory with r²SCAN. That functional gives this crystal next to no gap, so the permittivity is a rough one, from a coarse k-mesh that avoids the points of high symmetry.", "Only the nearest neighbours are listed, so longer bonds may be left out.", "The remaining notes are on the crystal's structure and ground state.", "r²SCAN puts Cu's and Ag's filled d levels too high, so such a compound's gap is typically 0.6 to 1.1 eV too narrow, and can close."], "caution": "Some of these results are doubtful; see the notes after them.", "values": {"host_band_gap_eV": 0.62, "stable_charges": [0, -1], "transition_levels": [{"charges": "0/-1", "above_valence_band_eV": null, "below_conduction_band_eV": null}]}, "structure": {"cell": {"a": 7.993, "b": 7.996, "c": 6.811, "beta": 125.59}, "sites": [["Cu", "4b", 0, 0.2354, 0], ["Hg", "2a", 0.4927, 0, 0.4815], ["Sn", "2a", 0.9855, 0, 0.4834], ["Se", "2a", 0.3779, 0, 0.7762], ["S", "2a", 0.8892, 0, 0.7654], ["S", "4b", 0.351, 0.2607, 0.2053]], "relaxed_in": "r²SCAN", "starting_structure": "a calculated one from the Open Quantum Materials Database"}, "ground_state": {"method": "r²SCAN", "program": "our DFT code", "energy_above_hull_meV_per_atom": 26, "magnetic_order": "none"}, "notes_on_the_results": {"notes": ["VASP then ran HSE06 on two of the defect's structures and on the perfect cell, with the atoms held. Those are the states that were stable in r²SCAN or might become so, and the hybrid hasn't tested any other charge. The valence-band top is the perfect cell's highest level, moved by HSE06's own step from its k-point to the true top, and the gap of 0.6 eV is HSE06's by our DFT code. Spin–orbit coupling is left out, and may narrow that gap by up to a few tenths of an eV. The step from the perfect cell's highest filled level to the valence-band top is 0.20 eV, by two HSE06 runs in our DFT code on r²SCAN's structures: the perfect supercell at its one k-point, and the crystal's own cell on a k-mesh. Having only one k-point shifts that level, usually downwards through the exact exchange, and counting the step from it cancels that error.", "A carrier is widely spread in the hybrid. In so small a cell its exchange with itself and the size correction then make its level too deep, so that isn't settled. In our tests such acceptors came out 0.15 to 0.35 eV deeper than measured.", "As the Fermi level rises through the gap, the defect's charge goes from 0 to −1. (0/−1) isn't settled, and came out 0.16 eV above the valence-band top and 0.46 eV below the conduction-band bottom. No positive state was found to be stable in the gap.", "Counting from the valence-band top, the study from r²SCAN's energies, in the same gap, has (0/−1) shallow, about 0.051 eV from the valence-band top by a hydrogen-like model.", "At a charge of −1, it has 2 Cu at 1.99 Å, 1 Sn at 2.07 Å and 1 Hg at 2.22 Å, where Se had 2 Cu at 2.45 Å, 1 Sn at 2.56 Å and 1 Hg at 2.65 Å. At a charge of 0, with one unpaired electron and 51% of the atoms' spin on two Cu and one N, it has 2 Cu at 1.98 Å, 1 Sn at 2.07 Å and 1 Hg at 2.23 Å, where Se had 2 Cu at 2.45 Å, 1 Sn at 2.56 Å and 1 Hg at 2.65 Å.", "At a charge of −1, HSE06 leaves a force of 0.8 eV/Å, net of any in the perfect cell, on an atom, so that state might gain up to some tenths of an eV by relaxing. At a charge of 0 a carrier has a wide orbital, which in so small a cell gains up to 0.12 eV too much by exchange with itself, so it may be bound that much less."]}, "run_times": {"this_property": ["Our DFT code, r²SCAN single point (8 atoms, 60 k-points): 6 s on 4 vCPUs (AMD EPYC).", "Our DFT code, HSE06 single point with band energies, 2 runs (8 atoms, 80 k-points): 1.7 min (bands at 5 k-points) and 2.6 min (bands at 2 k-points) on 16 vCPUs (Intel Xeon).", "Our DFT code, HSE06 single point (8 atoms, 80 k-points): 80 s on 16 vCPUs (Intel Xeon).", "Our DFT code, r²SCAN single point with band energies (8 atoms, 5×5×5 k-mesh, bands at 4 k-points): 12 s on 4 vCPUs (AMD EPYC).", "Our DFT code, r²SCAN DFPT permittivity and Born charges with their ground state (8 atoms, 48 k-points): 3.1 min on 16 vCPUs (Intel Xeon).", "Our DFT code, r²SCAN DFPT Γ-point phonons with their ground state (8 atoms, 48 k-points): 11 min on 16 vCPUs (Intel Xeon).", "pydefect, finite-size charge corrections, 8 runs: 2 to 3 s each on 4 vCPUs (AMD EPYC), summing to 17 s.", "Our DFT code, HSE06 single point of the perfect supercell for the step to the valence-band top (48 atoms, 1 k-point): 26 s on 16 vCPUs (Intel Xeon).", "Our DFT code, HSE06 single point with band edges for the step to the valence-band top (8 atoms, 125 k-points): 50 s on 16 vCPUs (Intel Xeon).", "Its runs, timed or not, include those on the perfect crystal, and the semilocal search for the defect's structures."]}}